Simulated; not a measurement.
{"formula": "SrY2Zn6", "space_group": "P6/mmm", "property": "orbital make-up of the electronic states", "method": {"name": "r²SCAN, with Löwdin's projections of the states", "program": "our DFT code", "known_error": "In our tests on 61 crystals, our DFT code and VASP agreed within 0.05 eV on a centre and 1 point on a share nine times in ten, but another choice of orbitals often changes a share by 10 to 60% of itself, and typically moves a centre by 0.1 eV, or by 0.3 for an early metal's d and 0.7 for a metal's p."}, "notes": ["Our DFT code projects the states on free atoms' orbitals, made orthogonal by Löwdin's method, and our own script averages over energy, so counts and shares are approximate.", "A shell's centre is the mean energy of the middle 80% of its filled states, over all its element's atoms, and its marks are the means around their 10% and 90% points. Its count includes its share of the bonds, so a formally empty shell has one too.", "In our tests against measurement (in arXiv:1505.05245 and arXiv:2007.11150), r²SCAN put the d states of Zn and Cd 1.6 to 3.2 eV too high.", "Energies are from the Fermi level, and states are counted down to −17 eV. A shell may have gaps between its marks, so its centre is a mean and needn't be a level. Weight in a distant band can pull a mark far out, and the centre too.", "Densities of states are of both spins, and are converged to about 5%, except beside narrow peaks and in dips. Those at the Fermi level are averaged over about 0.1 eV, so beside a steep edge they take in its tail.", "The empty d shell of Sr is projected on for the shares, and not for the counts.", "The d shells of Sr and Y are wide enough to take in part of the neighbours' states, so their weight in the filled states and at the Fermi level can be too high."], "caution": "Some of these results are doubtful; see the notes after them.", "values": {"filled_shells": {"Y 4d": {"electrons_per_atom": 2.6, "centre_eV": -1.78, "lower_mark_eV": -5.4, "upper_mark_eV": -0.1}, "Zn 3d": {"electrons_per_atom": 10.0, "centre_eV": -7.2, "lower_mark_eV": -7.6, "upper_mark_eV": -6.8}}, "states_at_the_fermi_level_per_eV_per_atom": 0.81, "mean_states_per_eV_per_atom_in_ranges_from_the_fermi_level": {"−1.5 to 0 eV": 0.58, "−0.3 to 0 eV": 0.9, "0 to 0.3 eV": 0.57, "0 to 1.5 eV": 0.5}, "shares_at_the_fermi_level_percent": {"Y 4d": 44, "Sr 4d": 14, "Zn 3d": 1, "the rest": 41}, "states_at_the_fermi_level_per_eV_per_atom_of_its_element": {"Sr 4d": 1.03, "Y 4d": 1.59, "Zn 3d": 0.011}}, "structure": {"cell": {"a": 7.748, "c": 3.674}, "sites": [["Sr", "1a", 0, 0, 0], ["Y", "2c", "1/3", "2/3", 0], ["Zn", "6k", 0.339, 0, 0.5]], "relaxed_in": "r²SCAN", "starting_structure": "a calculated one from the Alexandria database"}, "ground_state": {"method": "r²SCAN", "program": "our DFT code", "energy_above_hull_meV_per_atom": 65, "magnetic_order": "none"}, "notes_on_the_results": {"notes": ["Within 1.5 eV of the Fermi level the density of states, per eV and atom and averaged over about 0.1 eV, is highest (0.96) at −0.10 eV. It stays above half of that from −0.97 to +0.72 eV. Within 1.5 eV of the Fermi level it is lowest (0.26) at the lower end of that range.", "The rest of the states lies in shells that aren't named, such as most elements' outer s, or in no orbital, as between the atoms. At the Fermi level it is so large that the named shells are a poor description. Most metals' empty p shells aren't projected on, so their neighbours' counts and shares take in part of that weight."]}, "run_times": {"this_property": ["Our DFT code, r²SCAN single point with density of states, 2 runs (9 atoms, 360 k-points, 1,800-point k-mesh for the density of states): 15 to 16 s each on 16 vCPUs (AMD EPYC).", "Of these, the runs added for the analysis of the shells (methods run: r²SCAN) used 4.0 vCPU-minutes.", "Of these, the runs added for the analysis of the Fermi level (methods run: r²SCAN) used 4.3 vCPU-minutes.", "A calculation may also rest on runs that weren't added for it."]}}